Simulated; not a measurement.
{"formula": "TiFeCoAl", "space_group": "F-43m", "property": "second-order optical susceptibility", "method": {"name": "r²SCAN perturbation theory to third order, for the electrons at low frequency with the ions held", "program": "The DFT code, with our own scripts for the figures over directions", "known_error": "The error of these figures isn't known, since our tests against measurement counted no such run."}, "notes": ["The response has local fields but no excitons, and keeps r²SCAN's own gap, which is about 0.4 eV on its k-mesh, though a mesh can miss the band edges.", "A direction in square brackets is a lattice vector's.", "The remaining notes are on the crystal's structure and ground state.", "In an intermetallic compound, boride, carbide or silicide of a transition metal, the gap in r²SCAN can be too wide as well as too narrow."], "caution": "Some of these results are doubtful; see the notes after them.", "structure": {"cell": {"a": 5.761}, "sites": [["Ti", "4a", 0, 0, 0], ["Fe", "4c", 0.25, 0.25, 0.25], ["Co", "4d", 0.75, 0.75, 0.75], ["Al", "4b", 0.5, 0.5, 0.5]], "relaxed_in": "r²SCAN", "starting_structure": "a calculated one from the Materials Project"}, "values": {"powder_d_pm_per_V": null, "largest_d_with_pump_and_harmonic_polarised_alike_pm_per_V": null}, "ground_state": {"method": "r²SCAN", "program": "dft", "energy_above_hull_meV_per_atom": 0, "magnetic_order": "none"}, "notes_on_the_results": {"notes": ["This run failed a check, so its figures are only in these notes, as calculated, and aren't given as values. In r²SCAN the least direct gap is only 0.44 eV, under our limit of 0.7 eV, below which a response of third order depends strongly on the gap, and may not be converged.", "d = χ⁽²⁾/2 in pm/V, with x, y and z along a, b and c: d₁₄ = −169, and symmetry gives the rest.", "Kurtz and Perry's root mean square over orientations, as for a powder, is 143 pm/V. With the pump and its harmonic polarised alike, d reaches 196 pm/V, along [111].", "The electrons' refractive index at low frequency is 5.962. Miller's ratio, the powder's d over the cube of the mean susceptibility of 34.5, is 0.003 pm/V. The run bounds its own numerical error at 0.02 pm/V in an entry of d."]}, "run_times": {"this_property": ["r²SCAN DFPT Raman tensors and χ⁽²⁾ with their ground state (4 atoms, 6×6×6 k-mesh, 13×13×13 k-mesh for the density and further k-points of its own for the field's response): 76 s on 16 vCPUs (AMD EPYC)."]}}